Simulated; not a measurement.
{"formula": "Si64Se", "space_group": "P-43m", "property": "orbital make-up of the electronic states", "method": {"name": "r²SCAN, with Löwdin's projections of the states", "program": "our DFT code", "known_error": "In our tests on 61 crystals, our DFT code and VASP agreed within 0.05 eV on a centre and 1 point on a share nine times in ten, but another choice of orbitals often changes a share by 10 to 60% of itself, and typically moves a centre by 0.1 eV, or by 0.3 for an early metal's d and 0.7 for a metal's p."}, "notes": ["Our DFT code projects the states on free atoms' orbitals, made orthogonal by Löwdin's method, and our own script averages over energy, so counts and shares are approximate.", "A shell's centre is the mean energy of the middle 80% of its filled states, over all its element's atoms, and its marks are the means around their 10% and 90% points. Its count includes its share of the bonds, so a formally empty shell has one too.", "Energies are from the Fermi level, and states are counted down to −17 eV. A shell may have gaps between its marks, so its centre is a mean and needn't be a level. Weight in a distant band can pull a mark far out, and the centre too.", "Densities of states are of both spins, and are converged to about 5%, except beside narrow peaks and in dips. Those at the Fermi level are averaged over about 0.1 eV, so beside a steep edge they take in its tail.", "The rest of the states lies in shells that aren't named, such as most elements' outer s, or in no orbital, as between the atoms.", "These states are calculated without spin–orbit coupling, which would split Se 4p.", "The remaining notes are on the crystal's structure and ground state.", "r²SCAN can give a metal moments that are too large, or that the real one lacks, and can choose the wrong order."], "caution": "The crystal's structure or ground state is in some doubt; see the notes after the results.", "values": {"filled_shells": {"Si 3p": {"electrons_per_atom": 2.8, "centre_eV": -4.08, "lower_mark_eV": -9.0, "upper_mark_eV": -1.7}, "Se 4p": {"electrons_per_atom": 4.1, "centre_eV": -5.12, "lower_mark_eV": -10.8, "upper_mark_eV": -0.1}}, "states_at_the_fermi_level_per_eV_per_atom": 0.1, "mean_states_per_eV_per_atom_in_ranges_from_the_fermi_level": {"−1.5 to 0 eV": 0.15, "−0.3 to 0 eV": 0.15, "0 to 0.3 eV": 0.11, "0 to 1.5 eV": 0.18}, "shares_at_the_fermi_level_percent": {"Si 3p": 53, "Se 4p": 25, "the rest": 22}, "states_at_the_fermi_level_per_eV_per_atom_of_its_element": {"Si 3p": 0.056, "Se 4p": 1.68}}, "structure": {"cell": {"a": 10.947}, "sites": [["Si", "4e", 0.1309, 0.1309, 0.1309], ["Si", "4e", 0.2555, 0.2555, 0.2555], ["Si", "4e", 0.6251, 0.6251, 0.6251], ["Si", "4e", 0.7501, 0.7501, 0.7501], ["Si", "6f", 0.2572, 0, 0], ["Si", "6g", 0.2502, 0.5, 0.5], ["Si", "12h", 0.2512, 0.5, 0], ["Si", "12i", 0.1261, 0.1261, 0.6224], ["Si", "12i", 0.3763, 0.3763, 0.125], ["Se", "1a", 0, 0, 0]], "relaxed_in": "r²SCAN", "starting_structure": "a calculated one from the Open Quantum Materials Database"}, "ground_state": {"method": "r²SCAN", "program": "our DFT code", "energy_above_hull_meV_per_atom": 96, "magnetic_order": "antiferromagnetic", "kind_of_order_is_decided_in_this_method": false}, "notes_on_the_results": {"notes": ["Within 1.5 eV of the Fermi level the density of states, per eV and atom and averaged over about 0.1 eV, is highest (0.39) at the upper end of that range. Within 1.5 eV of the Fermi level it is lowest (0.024) at −0.50 eV.", "The remaining notes are on the crystal's structure and ground state.", "The magnetic order is undecided, since the lowest states are too close to rank with confidence."]}, "run_times": {"this_property": ["Our DFT code, r²SCAN single point with density of states (130 atoms, 3×3×3 k-mesh, 6×6×6 k-mesh for the density of states, spin-polarised): 30 min on 16 vCPUs (AMD EPYC)."]}}